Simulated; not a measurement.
{"formula": "Ba3Sc2MoO9", "space_group": "P-3m1", "property": "refractive index and optical absorption", "method": {"name": "r²SCAN by independent particles, moved to HSE06's gap, without excitons, local fields, phonons or spin–orbit coupling", "program": "dft", "known_error": "In our tests on 54 crystals with direct gaps over 1.2 eV, it missed the refractive index measured below the gap by 3% on average, while Abbe numbers were about a quarter too high, and absorption near the edge was often only half the measured."}, "notes": ["The onsets share the error of HSE06's gap. In our tests on 25 oxides of early transition metals to which it gave 2 to 4 eV, HSE06 missed the measured gap, mostly an edge of absorption, by 0.4 eV on average, and was usually too wide.", "The remaining notes are on the crystal's structure and ground state.", "The gap in r²SCAN is typically 20 to 30% too narrow, by our tests."], "structure": {"cell": {"a": 5.819, "c": 7.14}, "sites": [["Ba", "1a", 0, 0, 0], ["Ba", "2d", "1/3", "2/3", 0.326], ["Sc", "2d", "1/3", "2/3", 0.8433], ["Mo", "1b", 0, 0, 0.5], ["O", "3e", 0.5, 0, 0], ["O", "6i", 0.157, 0.843, 0.6545]], "relaxed_in": "r²SCAN", "starting_structure": "a guess, made by putting other elements into another crystal's structure, and relaxing or resizing it with learned potentials"}, "values": {"refractive_index_at_long_wavelengths": 2.18, "electronic_permittivity": 4.75, "refractive_index_at_589_nm": 2.26, "refractive_index_at_589_nm_by_polarisation": {"across c": 2.27, "along c": 2.26}, "birefringence_at_long_wavelengths": 0.006, "birefringence_at_589_nm": 0.004, "abbe_number": 18, "onset_of_direct_absorption_at_1_per_μm_eV": 3.39, "onset_above_band_gap_eV": 0.24, "onset_of_direct_absorption_at_10_per_μm_eV": 3.91, "direct_absorption_at_589_nm_per_μm": 0, "efficiency_of_an_ideal_solar_cell_0.5_μm_thick_by_direct_absorption_percent": 1.5}, "ground_state": {"method": "r²SCAN", "program": "dft", "energy_above_hull_meV_per_atom": 0, "magnetic_order": "none"}, "notes_on_the_results": {"notes": ["Every transition is moved up by 0.92 eV, which makes the least direct gap 3.26 eV, as in HSE06. The band gap in HSE06 is 3.16 eV, and without phonons nothing is absorbed between the two.", "The transition across r²SCAN's least direct gap, at Γ, is weak: its Kane energy 2|p|²/m is 0.04 eV, as a mean over polarisations (0.06 across c and 0.00 along c). That is summed over the 3 transitions within about 0.03 eV of the lowest. The first transition at that point whose mean Kane energy is 1 eV or more lies 0.88 eV higher.", "Some polarisation reaches 1 per μm at 3.38 eV, and at 3.48 eV all of them do, a spread of 0.10 eV. By axis, it is first reached at 3.38 eV across c and 3.48 eV along c.", "Up to 10 eV, the mean ε₂, smoothed, has peaks of 5.7 at 4.8 eV, 1.7 at 6.4 eV and 5.0 at 8.5 eV.", "Sunlight (AM1.5G) offers 1.2 mA/cm² above the band gap of 3.16 eV, of which a film 500 nm thick on a mirror, with no reflection at its front, absorbs 0.6 by direct transitions. With only the radiative loss of a perfect absorber with that gap, a film's efficiency would be 1.5%."]}, "run_times": {"this_property": ["HSE06 single point with band energies (15 atoms, 4×4×4 k-mesh, bands at 1 k-point): 32 s on 16 vCPUs (AMD EPYC).", "r²SCAN single point with independent-particle optics, 2 runs (15 atoms, 100 k-points): 11 s (1 k-point for the optics, 52 empty bands) and 9.7 min (76 empty bands) on 4 vCPUs (AMD EPYC).", "Together these used 48 vCPU-minutes."]}}